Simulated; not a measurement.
{"formula": "ScGa3N4", "space_group": "Cm", "property": "Pockels effect", "method": {"name": "r²SCAN perturbation theory for χ⁽²⁾, the Raman tensors, the Born charges and the vibrations at Γ, in a clamped cell at 0 K and at low optical frequency", "program": "The DFT code, with our own scripts for combining those by Veithen, Gonze and Ghosez's formula", "known_error": "In our tests on ten bulk crystals with gaps over 1.5 eV in r²SCAN, a main entry was typically 16% from the measured one and 0.6 to 1.3 times it, but three or four times off against films of AlN and GaN, and other entries were rougher."}, "notes": ["r is in Voigt's notation, with x along a, y along b and z normal to both. Symmetry gives the entries that aren't listed, and all change sign in the inverted crystal.", "Each largest value is over all polarisations of the light and directions of the field. The field's sense, which isn't given, is the one that makes r positive, and its parts' signs follow that.", "A field E changes the refractive index n by −n³rE/2.", "The electrons' and the ions' parts are given for the six largest entries only.", "The remaining notes are on the crystal's structure and ground state.", "The gap in r²SCAN is typically 20 to 30% too narrow, by our tests."], "values": {"largest_r_pm_per_V": 1.7, "largest_n3r_pm_per_V": 23.6, "largest_n3r_over_the_permittivity_along_the_field_pm_per_V": 2.18, "of_the_largest_r": {"light_polarised": "at θ = 58° from z and φ = 82° from x", "field": "at θ = 50° from z and φ = 84° from x", "electrons_part_pm_per_V": 1.29, "ions_part_pm_per_V": 0.41, "clamped_permittivity_along_the_field": 10.9, "vibrations_that_give_most": [{"frequency_cm-1": 597, "part_pm_per_V": 0.4, "kinetic_energy": "79% on N and 21% on Sc"}]}, "r_pm_per_V": {"r23": -1.54, "r42": -1.43, "r13": 0.93, "r51": 0.87, "r53": -0.67, "r31": -0.58, "r33": 0.23, "r62": -0.1, "r21": -0.1, "r11": 0.06}, "electrons_parts_pm_per_V": {"r23": -1.02, "r42": -1.0, "r13": 1.07, "r51": 1.06, "r53": -0.24, "r31": -0.26}, "ions_parts_pm_per_V": {"r23": -0.52, "r42": -0.43, "r13": -0.14, "r51": -0.19, "r53": -0.43, "r31": -0.32}, "refractive_indices_for_light_polarised": {"at θ = 50° from z and φ = 180° from x": 2.389, "along b": 2.399, "at θ = 40° from z and φ = 0° from x": 2.42}}, "structure": {"cell": {"a": 11.922, "b": 3.263, "c": 5.664, "beta": 118.33}, "sites": [["Sc", "2a", 0, 0, 0], ["Ga", "2a", 0.2433, 0, 0.9038], ["Ga", "2a", 0.4974, 0, 0.4916], ["Ga", "2a", 0.7493, 0, 0.4161], ["N", "2a", 0.057, 0, 0.7067], ["N", "2a", 0.3067, 0, 0.3015], ["N", "2a", 0.5645, 0, 0.242], ["N", "2a", 0.8014, 0, 0.8011]], "relaxed_in": "r²SCAN", "starting_structure": "an ordered model of a disordered alloy, made by putting other elements into a structure from the Materials Project or the Crystallography Open Database and relaxing it with the learned potential PET-OMat"}, "ground_state": {"method": "r²SCAN", "program": "dft", "energy_above_hull_meV_per_atom": 135, "magnetic_order": "none"}, "notes_on_the_results": {"notes": ["The electrons' response keeps r²SCAN's own gap, which is about 2.6 eV on its k-mesh, though a mesh can miss the band edges. The cell is clamped, as above its acoustic resonances, so the part that a piezoelectric strain adds is left out.", "The product n³r is largest for about the same light and field as r.", "The ratio of n³r to the clamped permittivity along the field is largest for about the same light and field as r."]}, "run_times": {"this_property": ["r²SCAN DFPT Raman tensors and χ⁽²⁾ with their ground state (8 atoms, 196 k-points, 1,008-point k-mesh for the density and further k-points of its own for the field's response): 1.8 min on 16 vCPUs (AMD EPYC).", "r²SCAN DFPT Γ-point phonons, permittivity and Born charges with their ground state (8 atoms, 160 k-points, further k-points of its own for the field's response): 17 s on 16 vCPUs (AMD EPYC).", "Together these used 34 vCPU-minutes."]}}